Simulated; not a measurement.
{"what": "The passage of one Cu atom through graphene with a divacancy whose 4 rim atoms are replaced by O.", "series": ["Metals through graphene with a divacancy whose 4 rim atoms are replaced by O (the metal changes)", "Cu through openings in graphene (the opening changes)"], "method": "Plane-wave PAW DFT in our DFT code, with a smooth cutoff about 540 eV, Gaussian smearing of 0.05 eV, a dipole correction and a search for lower electronic states at each minimum and top. Structures, and every value that names no other method, are from r²SCAN+rVV10 on a shifted 2×2 k-mesh, at its own lattice constant. The values of HSE06+rVV10, rev-vdW-DF2, RPBE are single points at those structures, and not their own minima or saddles. HSE06's rVV10 has our DFT code's own fitted damping. RPBE has no dispersion. Each value under energies includes the change that r²SCAN+rVV10 gave on a shifted 4×4 k-mesh. The periodic cell is neutral, with one guest, and the sheet free-standing, with no substrate, metal film or field. Energies are static, with no zero-point or thermal terms, and with collinear spin and no spin–orbit coupling.", "search": "The learned potential PET-MAD-S 1.6 proposed the structures: it dropped the atom on up to ten spots of each face (or of one, where they're alike) and put it at 16 random places in the sheet, all within 2.5 Å of the defect's middle, and relaxed 1 way through, of which 1 had its minima relaxed in DFT. The minima and tops given here were then relaxed in r²SCAN+rVV10, with every atom free and the cell fixed, the tops by a climbing elastic band. The atom was also dropped into the widest channel in r²SCAN+rVV10 itself. The path is the lowest over all those hops, which may be joined through copies by symmetry. Hops that looked far lower than the highest weren't climbed. No path was tried on which the atom stays behind in place of one of the sheet's, so a lower route may exist. The landings and the path were chosen on the coarser k-mesh. In choosing the deepest minimum, one more within 0.15 eV of the lowest was also compared on the finer one.", "lab_check": "The barriers are unchecked, as we found no measured one for a metal's passage through a known opening. Against related measurements, mostly on supported sheets or bulk crystals, r²SCAN+rVV10 missed two of our marks. Taking a top under the free atom's energy plus 0.3 eV as passable, it gave 4 of 5 reported outcomes (3 of them inferred with DFT's help), but not the only one that was blocked, Au at bilayer silica. For K on graphene it gave a binding 46% (0.46 eV) stronger, and a height just over 7% lower, than those on graphite, against marks of 25% and 7%. It met our marks on 6 bond lengths in graphene's holes (1.2% off on average; 4 are EXAFS fits of N-doped carbon powders) and on adatoms' sites and magnetism (5 of 6 right, but not Co's site).", "known_errors": "The search can miss a lower path or minimum. A second one, with other random starts and twice the effort, moved 5 of 58 random cases' barriers by over 0.1 eV: one down by 0.4 eV (53%), and four up by 8 to 14%. Another learned potential led DFT to a barrier over 0.1 eV lower in 2 of 27 (by 4 to 5%), and to such a deeper minimum in 1 of 28 (by 7% of its binding). Cells about twice as large moved 10 barriers by 0.05 eV on average (1.5% of their mean, but 45% of the smallest), and their binding energies by up to 7%, though the cases that depend most on the k-mesh weren't among them. In 4 cases VASP, on the same structures, differed by up to 0.02 eV in the barrier (at most 8%) and up to 0.13 eV in the binding energy (29% of that one).", "definitions": "A minimum counts if the guest has pulled none of the sheet's atoms from its place and lies within 3.3 Å of the defect's axis, or else only where no other was found. A landing is the lowest such one that an atom dropped from that side relaxed into, which can lie within the sheet, or at which the proposed paths stopped at over 0.5 Å from the middle on that side, if the way from there has the same top. A barrier is the path's top over that landing, so it leaves out the energy to get away again afterwards. The binding energy is the free atom's and the empty sheet's, less that of the deepest minimum that counts, which needn't lie on the path. A height is over the sheet's middle plane, as that lies about the atom. The solid metal is fcc Cu.", "empty_sheet": {"cell": "C66O4", "unstrained_lattice_constant_A": 2.455, "faces_are_alike": true, "widest_straight_channel_radius_to_the_nuclei_A": 1.9, "buckling_A": 0.01, "cell_moment_muB": {"r²SCAN+rVV10": 0.0, "HSE06+rVV10": 0.0, "rev-vdW-DF2": 0.0, "RPBE": 0.0}, "work_function_of_the_upper_face_eV": 3.96, "about": "This is the lowest form that was found from starts near the plain cut. One whose atoms have hopped to other sites could be lower.", "largest_move_as_the_opening_relaxed_A": 0.1}, "free_atom_moment_muB": {"r²SCAN+rVV10": 1.0, "HSE06+rVV10": 1.0, "rev-vdW-DF2": 1.0, "RPBE": 1.0}, "energies": {"barrier_from_above_eV": {"r²SCAN+rVV10": 0.55, "HSE06+rVV10": 0.51, "rev-vdW-DF2": 0.64, "RPBE": 0.61}, "binding_energy_eV": {"r²SCAN+rVV10": 0.85, "HSE06+rVV10": 0.54, "rev-vdW-DF2": 0.73, "RPBE": 0.26}, "top_over_the_free_atom_eV": {"r²SCAN+rVV10": -0.3, "HSE06+rVV10": -0.03, "rev-vdW-DF2": -0.09, "RPBE": 0.35}, "deepest_minimum_over_the_solid_metal_eV": {"r²SCAN+rVV10": 3.29}, "top_over_the_solid_metal_eV": {"r²SCAN+rVV10": 3.84}, "deepest_minimum_over_an_adatom_on_the_perfect_sheet_eV": {"r²SCAN+rVV10": -0.22, "HSE06+rVV10": -0.29, "rev-vdW-DF2": -0.35, "RPBE": -0.37}, "top_over_an_adatom_on_the_perfect_sheet_eV": {"r²SCAN+rVV10": 0.33, "HSE06+rVV10": 0.22, "rev-vdW-DF2": 0.29, "RPBE": 0.24}}, "agreement": {"barrier_from_above": "The 4 functionals span 0.13 eV (24% of r²SCAN+rVV10's value), and agree on the sign.", "binding_energy": "The 4 functionals span 0.59 eV (69% of r²SCAN+rVV10's value), and agree on the sign.", "top_over_the_free_atom": "The 4 functionals span 0.65 eV (217% of r²SCAN+rVV10's value), and differ in sign."}, "rates": {"about": "log₁₀ of the passages a second of an atom at the upper landing, by Arrhenius's law with an assumed, and not calculated, attempt frequency of 10¹³ per second. It leaves out getting away on the far side, and the atom's leaving by easier ways.", "at_100_C": {"r²SCAN+rVV10": 5.6, "HSE06+rVV10": 6.1, "rev-vdW-DF2": 4.4, "RPBE": 4.8, "spread_in_decades": 1.8}, "at_400_C": {"r²SCAN+rVV10": 8.9, "HSE06+rVV10": 9.2, "rev-vdW-DF2": 8.2, "RPBE": 8.4, "spread_in_decades": 1.0}}, "landing_from_above": {"height_A": 2.14, "nearest_neighbours_A": {"C": [1.96]}, "guest_hirshfeld_moment_muB": 0.38, "guest_bader_charge_e": 0.16, "largest_move_of_a_sheet_atom_A": 0.26, "cell_moment_muB": {"r²SCAN+rVV10": 1.0, "HSE06+rVV10": 1.0, "rev-vdW-DF2": 0.0, "RPBE": 0.73}, "work_function_of_the_upper_face_eV": 3.93}, "top_of_the_path": {"height_A": 2.15, "nearest_neighbours_A": {"O": [2.27], "C": [2.56]}, "guest_hirshfeld_moment_muB": 0.85, "guest_bader_charge_e": 0.09, "largest_move_of_a_sheet_atom_A": 0.03, "cell_moment_muB": {"r²SCAN+rVV10": 1.0, "HSE06+rVV10": 1.0, "rev-vdW-DF2": 1.0, "RPBE": 1.0}, "work_function_of_the_upper_face_eV": 4.27, "energy_of_bending_the_sheet_alone_eV": 0.02}, "path": {"about": "From above to below, in r²SCAN+rVV10, without the finer mesh. Energies count from the landing from above, and the images' include the smearing's entropy.", "steps": [{"minimum_eV": 0.0, "height_A": 2.14, "nearest_neighbours_A": {"C": [1.96]}}, {"hop": "climbed", "top_eV": 0.52, "images_height_A": [2.14, 2.07, 2.15, 1.95, 1.58, 0.76], "images_eV": [0.0, 0.14, 0.52, 0.45, 0.46, 0.17], "images_cell_moment_muB": [1.0, 1.0, 1.0, 1.0, 1.0, 0.0]}, {"minimum_eV": 0.17, "height_A": 0.76, "nearest_neighbours_A": {"O": [2.04, 2.04, 2.04, 2.04]}}, {"hop": "climbed", "top_eV": 0.32, "images_height_A": [0.76, 0.65, 0.0, -0.66, -0.76], "images_eV": [0.17, 0.2, 0.32, 0.2, 0.17], "images_cell_moment_muB": [0, 0, 0, 0, 0]}, {"minimum_eV": 0.17, "height_A": -0.76, "nearest_neighbours_A": {"O": [2.04, 2.04, 2.04, 2.04]}}, {"hop": "a copy of another by symmetry", "top_eV": 0.52, "images_height_A": [-0.76, -1.58, -1.95, -2.15, -2.07, -2.14], "images_eV": [0.17, 0.46, 0.45, 0.52, 0.14, 0.0], "images_cell_moment_muB": [0.0, 1.0, 1.0, 1.0, 1.0, 1.0]}, {"minimum_eV": 0.0, "height_A": -2.14, "nearest_neighbours_A": {"C": [1.96]}}], "crosses_this_far_from_the_axis_A": 0.0}, "structures": {"about": "Cartesian positions in Å, from r²SCAN+rVV10, of the guest and of 24 of the sheet's atoms about its way.", "cell": [[14.728, 0.0, 0.0], [-7.364, 12.755, 0.0], [0.0, 0.0, 14.0]], "empty": ["C -1.78 2.49 0.00", "O -0.58 1.81 0.00", "C -1.82 3.88 0.00", "O 0.58 -1.81 0.00", "C 1.78 -2.49 0.00", "O 1.86 0.41 0.00", "C 3.04 -0.30 0.00", "C 0.63 2.48 0.00", "C 1.84 1.78 0.00", "C -0.59 4.62 0.00", "C 0.63 3.90 0.00", "C 2.98 -1.72 0.00", "C 3.06 2.49 0.00", "C -4.27 -0.37 0.00", "C -3.07 -3.91 0.00", "C -4.30 -1.79 0.00", "C -3.06 -2.49 0.00", "C -3.04 0.30 0.00", "O -1.86 -0.41 0.00", "C -4.24 2.45 0.00", "C -2.98 1.72 0.00", "C -0.63 -3.90 0.00", "C -1.84 -1.78 0.00", "C -0.63 -2.48 0.00"], "landing_from_above": ["Cu -2.98 0.24 2.21", "C -1.78 2.49 0.03", "O -0.58 1.82 0.08", "C -1.82 3.90 -0.01", "O 0.57 -1.82 -0.06", "C 1.78 -2.49 -0.04", "O 1.85 0.41 0.03", "C 3.04 -0.30 0.00", "C 0.62 2.49 0.03", "C 1.84 1.79 0.02", "C -0.60 4.62 -0.01", "C 0.63 3.90 0.01", "C 2.98 -1.72 -0.02", "C 3.06 2.50 0.02", "C -4.29 -0.38 0.07", "C -3.07 -3.90 0.00", "C -4.30 -1.79 -0.02", "C -3.06 -2.49 -0.01", "C -3.01 0.28 0.26", "O -1.86 -0.42 -0.20", "C -4.24 2.45 0.05", "C -2.97 1.74 0.08", "C -0.63 -3.90 -0.02", "C -1.84 -1.78 -0.05", "C -0.62 -2.49 -0.04"], "top_of_the_path": ["Cu -1.62 0.25 2.16", "C -1.78 2.50 -0.01", "O -0.58 1.81 -0.01", "C -1.82 3.89 -0.01", "O 0.58 -1.81 0.00", "C 1.78 -2.49 0.00", "O 1.86 0.41 0.00", "C 3.04 -0.30 0.00", "C 0.63 2.49 0.00", "C 1.84 1.78 0.00", "C -0.59 4.62 -0.01", "C 0.63 3.90 0.00", "C 2.98 -1.72 0.00", "C 3.06 2.49 0.00", "C -4.27 -0.37 0.01", "C -3.07 -3.91 -0.01", "C -4.29 -1.79 0.00", "C -3.06 -2.50 0.00", "C -3.05 0.31 0.03", "O -1.84 -0.41 0.00", "C -4.25 2.45 0.00", "C -2.98 1.73 0.00", "C -0.63 -3.91 -0.01", "C -1.83 -1.80 -0.01", "C -0.62 -2.49 -0.01"]}, "run_times": ["relaxation with r²SCAN+rVV10 in our DFT code (2 atoms): 4 s on 8 vCPUs (AMD EPYC).", "starting structures, relaxed by the learned potential PET-MAD-S 1.6 (70 atoms): 58 s on 4 vCPUs (AMD EPYC).", "r²SCAN+rVV10 relaxations in our DFT code, with searches for lower electronic states, 9 runs (70 to 71 atoms): 94 to 187 s each on 16 vCPUs (AMD EPYC).", "a search for resting places and paths, by the learned potential PET-MAD-S 1.6 (71 atoms): 70 s on 8 vCPUs (Intel Xeon).", "r²SCAN+rVV10 climbing elastic band in our DFT code, with a search for lower electronic states at its top, 2 runs (71 atoms): 229 to 1,189 s each on 16 vCPUs (AMD EPYC).", "single points in our DFT code, with searches for lower electronic states, by r²SCAN+rVV10, rev-vdW-DF2, RPBE, 5 runs (1 to 71 atoms): 39 to 968 s each on 16 vCPUs (AMD EPYC).", "HSE06+rVV10 single point in our DFT code, started from r²SCAN+rVV10's, with searches for lower electronic states, 4 runs (1 to 71 atoms): 24 to 54 s each on one H200.", "single points in our DFT code, with searches for lower electronic states, by r²SCAN+rVV10 (70 atoms): 70 s on 16 vCPUs (AMD EPYC).", "r²SCAN+rVV10 relaxation of the solid metal in our DFT code (1 atoms): 9 s on 8 vCPUs (AMD EPYC)."]}